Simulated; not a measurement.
{"formula": "C8H16N2NiS2", "space_group": "C2/c", "property": "band gap", "method": {"name": "HSE06, without phonons or spin–orbit coupling, but for the values that name the coupling", "program": "dft", "known_error": ""}, "notes": ["Coordinates of k are in the reciprocal axes of the conventional cell."], "values": {"band_gap_eV": 3.66, "gap_type": "direct", "valence_top_at": "zone-boundary point k = (1, 0, 0)", "conduction_bottom_at": "zone-boundary point k = (1, 0, 0)", "least_direct_gap_eV": 3.66, "band_gap_with_spin_orbit_eV": 3.66}, "structure": {"cell": {"a": 15.317, "b": 7.186, "c": 9.567, "beta": 111.12}, "sites": [["N", "8f", 0.0812, 0.2017, 0.2674], ["H", "8f", 0.046, 0.2462, 0.0356], ["H", "8f", 0.0602, 0.4535, 0.1445], ["H", "8f", 0.1023, 0.4447, 0.401], ["H", "8f", 0.1102, 0.2304, 0.4997], ["H", "8f", 0.1814, 0.1298, 0.1768], ["H", "8f", 0.2128, -0.0024, 0.9961], ["H", "8f", 0.2254, 0.271, 0.3391], ["H", "8f", 0.2264, 0.4263, 0.1174], ["Ni", "4e", 0, 0.992, 0.25], ["C", "8f", 0.0325, 0.3109, 0.1292], ["C", "8f", 0.0724, 0.305, 0.3962], ["C", "8f", 0.179, 0.1538, 0.288], ["C", "8f", 0.206, 0.0223, 0.8798], ["S", "8f", 0.1152, 0.1982, 0.7959]], "relaxed_in": "r²SCAN+rVV10", "starting_structure": "a measured one from the Crystallography Open Database"}, "ground_state": {"method": "r²SCAN+rVV10", "program": "dft", "energy_above_hull_meV_per_atom": 149, "band_gap_eV": 1.92, "magnetic_order": "none"}, "notes_on_the_results": {"notes": ["Spin–orbit coupling doesn't change the gap in r²SCAN on this structure, and so is taken not to change HSE06's."]}, "run_times": {"this_property": ["HSE06 single point with band energies (58 atoms, 30 k-points, bands at 5 k-points): 50 s on 32 vCPUs (Intel Xeon).", "r²SCAN single point, 2 runs (58 atoms): 5 s (30 k-points) and 8 s (100 k-points) on 16 vCPUs (AMD EPYC).", "r²SCAN single point with band energies, 2 runs (58 atoms, 30 k-points): 11 s (bands at 66 k-points) and 17 s (bands at 10 k-points) on 16 vCPUs.", "r²SCAN+SOC single point with band energies (58 atoms, 30 k-points, with a search for the band edges over many further k-points): 15 s on 16 vCPUs (AMD EPYC).", "Together these used 42 vCPU-minutes.", "Of these, the runs added for a study of the band edges with spin–orbit coupling (methods run: r²SCAN, r²SCAN+SOC) used 15 vCPU-minutes.", "A calculation may also rest on runs that weren't added for it."]}}